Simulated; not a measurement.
{"formula": "LaPt2O4", "space_group": "I4_1/a", "property": "relaxed structure and formation energy", "method": {"name": "r²SCAN", "program": "our DFT code", "known_error": "On oxides and halides in our tests, it missed measured formation enthalpies by 0.07 eV per atom and volumes by 1% on average. Its competing phases and elements may have used any of our builds. Put on one zero, their energies agreed within 0.13 meV per atom in nine of ten, but about one magnetic run in fifty ended in another state."}, "notes": ["A learned potential took the relaxation's first steps, and DFT finished it. No distortion of lower symmetry was looked for, except any that an order of spins or orbitals brings, so the crystal may be unstable against one.", "The values with spin–orbit coupling rest on a further run, with no atom moved. All the others leave it out. In our tests on six compounds, our DFT code and VASP differed by 0.01 eV per atom on average in the coupling's effect on the formation energy.", "The hull is built from a list of measured and predicted phases of these elements, in the same method. Most of those were relaxed by a learned potential and then loosely by DFT, which in a few left the potential's cell as it was.", "In our tests the cohesive energies of 22 transition metals missed by 0.4 eV per atom on average, and a compound carries its elements' errors in proportion.", "The states at the Fermi level are averaged over about 0.1 eV.", "The formation energy is relative to double hcp La, fcc Pt and O₂ molecules.", "Our list of phases has no other structure of this formula, so none was compared."], "values": {"formation_energy_eV_per_atom": -1.785, "energy_above_hull_meV_per_atom": 0, "cohesive_energy_eV_per_atom": 5.59, "band_gap_eV": 0.0, "states_at_fermi_level_per_eV_per_atom": 0.52, "unenhanced_sommerfeld_coefficient_mJ_per_K2_per_mol_of_atoms": 1.23, "density_g_per_cm3": 10.7, "volume_Å3_per_atom": 13.15, "magnetic_order": "none", "formation_energy_with_spin_orbit_eV_per_atom": -1.796, "band_gap_with_spin_orbit_eV": 0.0, "states_at_fermi_level_with_spin_orbit_per_eV_per_atom": 0.47, "dimensions_of_bonding": 3, "is_polar": false, "nearest_neighbours_Å": {"Pt–O": 2.01, "La–O": 2.45}, "neighbours": {"La": "8 O (4 at 2.45 and 4 at 2.61 Å) [distorted LaO₈ triangular dodecahedron]", "Pt": "4 O (2 at 2.01 and 2 at 2.03 Å) and 2 Pt at 2.97 Å [PtO₄ square, angles 86 to 94°]", "O": "2 Pt at 2.01 and 2.03 Å (112° apart) and 2 La at 2.45 and 2.61 Å"}, "shortest_distances_of_other_pairs_Å": {"La–Pt": 3.57, "La–La": 3.95}, "lowest_mixture_of_other_formulas": [{"formula": "La2Pt2O5", "space_group": "P4_2/m", "share_of_atoms": 0.551, "formation_energy_eV_per_atom": -2.38, "structure_is_by_analogy": true}, {"formula": "Pt3O4", "space_group": "Pm-3n", "share_of_atoms": 0.333, "formation_energy_eV_per_atom": -0.575, "structure_is_from": "the Materials Project"}, {"formula": "La3Pt3O11", "space_group": "Pn-3", "share_of_atoms": 0.116, "formation_energy_eV_per_atom": -2.091, "structure_is_from": "the Materials Project"}], "energy_above_that_mixture_meV_per_atom": -40}, "structure": {"origin_choice": 2, "cell": {"a": 5.948, "c": 10.41}, "sites": [["La", "4a", 0, 0.25, 0.125], ["Pt", "8d", 0, 0, 0.5], ["O", "16f", 0.153, 0.0444, 0.3281]], "relaxed_in": "r²SCAN", "before_relaxation": {"source": "a guess, made by putting other elements into another crystal's structure, and relaxing or resizing it with learned potentials", "space_group": "I4_1/a", "origin_choice": 2, "cell": {"a": 5.983, "c": 10.335}, "sites": [["La", "4a", 0, 0.25, 0.125], ["Pt", "8d", 0, 0, 0.5], ["O", "16f", 0.1534, 0.0432, 0.3274]]}}, "notes_on_the_results": {"notes": ["Through its 8 O, La shares edges with 4 La and 4 Pt, and corners with 8 Pt. Through its 4 O, Pt shares edges with 2 La, and corners with 4 La and 4 Pt (Pt–O–Pt 112°).", "The relaxed crystal is itself among the listed phases, one built by analogy with a form of LaPd₂O₄.", "Weak moments appear on a coarse mesh of k-points, but the finest leaves only a net 0.32 μB in its cell of 14 atoms, which counts as a trace."]}, "run_times": {"relaxation_and_ground_state": ["The learned potential PET-MAD, first guess at the structure, which DFT may not use (14 atoms): 18 s on 4 vCPUs (AMD EPYC).", "Our DFT code, r²SCAN single point, 5 runs (14 atoms): from 7 s (5×5×5 k-mesh, light settings) to 12 s (5×5×5 k-mesh, spin-polarised, light settings) on 4 vCPUs (AMD EPYC), summing to 50 s.", "Our DFT code, r²SCAN single point, 8 runs: from 7 s (14 atoms, 5×5×5 k-mesh, spin-polarised, light settings) to 17 s (14 atoms, 576 k-points, spin-polarised) on 16 vCPUs (AMD EPYC), summing to 99 s.", "Our DFT code, r²SCAN relaxation, 3 runs (14 atoms, 5 steps): from 12 s (200 k-points, spin-polarised) to 29 s (576 k-points, spin-polarised) on 16 vCPUs (AMD EPYC), summing to 55 s.", "Our DFT code, r²SCAN single point with band energies (14 atoms, 245 k-points, bands at 168 k-points): 12 s on 16 vCPUs (AMD EPYC).", "Our DFT code, r²SCAN single point with density of states (14 atoms, 5×5×5 k-mesh, 10×10×10 k-mesh for the density of states): 9 s on 16 vCPUs (AMD EPYC).", "Our DFT code, r²SCAN+SOC single point with density of states (14 atoms, 5×5×5 k-mesh, 10×10×10 k-mesh for the density of states): 26 s on 16 vCPUs (AMD EPYC).", "Together these used 58 vCPU-minutes."]}}